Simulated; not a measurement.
{"formula": "Co4InAs3", "space_group": "Imm2", "property": "Bader charges", "method": {"name": "r²SCAN, with Bader's analysis of the density", "program": "our DFT code", "known_error": "In our tests on over 100 crystals, our DFT code's and VASP's mean charges of an element differed by 0.01 e in the median, and by about 0.3 e at most, in perchlorates, where our DFT code's match a calculation with all the electrons."}, "notes": ["Sites are numbered by element in the order of the structure's list, and are given only where an element's atoms differ by 0.05 e or more.", "A Bader charge is not an oxidation state: in a salt it's usually smaller, and in an alloy it also counts how the atoms share the space.", "Our own script averages the atoms' charges, and gives any maximum of the density on a bond between two like atoms of a non-metal or metalloid to those atoms.", "Electrons between the atoms, as in an electride, count as an atom's unless the density has a maximum there.", "The remaining notes are on the crystal's structure and ground state.", "r²SCAN puts the magnetic metals Cr, Fe and Co too low in energy beside many of their compounds, so one that has been made can seem unstable, most of all where that element is among its competing phases.", "r²SCAN can give a metal moments that are too large, or that the real one lacks, and can choose the wrong order."], "structure": {"cell": {"a": 3.466, "b": 10.774, "c": 6.009}, "sites": [["Co", "4d", 0, 0.1282, 0], ["Co", "4d", 0, 0.3565, 0.1047], ["In", "2a", 0, 0, 0.387], ["As", "2b", 0, 0.5, 0.3787], ["As", "4d", 0, 0.2823, 0.727]], "relaxed_in": "r²SCAN", "starting_structure": "a calculated one, made by putting other elements into a structure from the Materials Project or the Crystallography Open Database and relaxing it with the learned potential PET-OMat"}, "values": {"mean_charges_e": {"Co": 0.08, "In": 0.56, "As": -0.3}, "charges_of_unlike_sites_e": {"Co1": 0.11, "Co2": 0.06}, "mean_basin_volumes_Å3": {"Co": 11.4, "In": 17.2, "As": 16.5}}, "ground_state": {"method": "r²SCAN", "program": "our DFT code", "energy_above_hull_meV_per_atom": 74, "magnetic_order": "antiferromagnetic"}, "run_times": {"this_property": ["Our DFT code, r²SCAN single point with Bader charges (16 atoms, 384 k-points, spin-polarised): 94 s on 16 vCPUs (AMD EPYC)."]}}